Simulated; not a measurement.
{"formula": "Ca3Ga2Ge3O12", "space_group": "Ia-3d", "property": "relaxed structure and formation energy", "method": {"name": "r²SCAN", "program": "dft", "known_error": "On oxides and halides in our tests, it missed measured formation enthalpies by 0.07 eV per atom and volumes by 1% on average. Its competing phases and elements may have used one too. Put on one zero, their energies agreed within 0.13 meV per atom in nine of ten, but about one magnetic run in fifty ended in another state."}, "notes": ["A learned potential took the relaxation's first steps, and DFT finished it. No distortion of lower symmetry was looked for, except any that an order of spins or orbitals brings, so the crystal may be unstable against one.", "The hull is built from a list of measured and predicted phases of these elements, in the same method. Most of those were relaxed by a learned potential and then loosely by DFT, which in a few left the potential's cell as it was.", "Our list of phases has no other structure of this formula, so none was compared.", "The gap in r²SCAN is typically 20 to 30% too narrow, by our tests."], "structure": {"cell": {"a": 12.254}, "sites": [["Ca", "24c", 0.125, 0, 0.25], ["Ga", "16a", 0, 0, 0], ["Ge", "24d", 0.375, 0, 0.25], ["O", "96h", 0.0335, 0.0503, 0.6507]], "relaxed_in": "r²SCAN", "before_relaxation": {"source": "a measured one from the Crystallography Open Database", "space_group": "Ia-3d", "cell": {"a": 12.256}, "sites": [["Ca", "24c", 0.125, 0, 0.25], ["Ga", "16a", 0, 0, 0], ["Ge", "24d", 0.375, 0, 0.25], ["O", "96h", 0.0338, 0.0503, 0.6501]]}}, "values": {"formation_energy_eV_per_atom": -2.47, "energy_above_hull_meV_per_atom": 0, "cohesive_energy_eV_per_atom": 5.35, "band_gap_eV": 3.96, "gap_is_direct": true, "least_direct_gap_eV": 3.96, "density_g_per_cm3": 4.83, "volume_Å3_per_atom": 11.5, "magnetic_order": "none", "dimensions_of_bonding": 3, "is_polar": false, "nearest_neighbours_Å": {"Ge–O": 1.77, "Ga–O": 1.99, "Ca–O": 2.37}, "neighbours": {"Ca": "8 O (4 at 2.37 and 4 at 2.50 Å)", "Ga": "6 O at 1.99 Å [GaO₆ octahedron]", "Ge": "4 O at 1.77 Å [GeO₄ tetrahedron, angles 101 to 114°]", "O": "1 Ge at 1.77 Å, 1 Ga at 1.99 Å (Ge–O–Ga 131°) and 2 Ca at 2.37 and 2.50 Å"}, "shortest_distances_of_other_pairs_Å": {"Ca–Ge": 3.06, "Ca–Ga": 3.43, "Ga–Ge": 3.43, "Ca–Ca": 3.75, "Ge–Ge": 3.75}, "lowest_mixture_of_other_formulas": [{"formula": "CaGeO3", "space_group": "I4_1/a", "share_of_atoms": 0.75, "formation_energy_eV_per_atom": -2.536, "structure_is_from": "the Materials Project"}, {"formula": "Ga2O3", "space_group": "C2/m", "share_of_atoms": 0.25, "formation_energy_eV_per_atom": -2.087, "structure_is_from": "the Materials Project"}], "energy_above_that_mixture_meV_per_atom": -47}, "measured": ["Measured at 300 K: a = 12.256 Å (Liu et al., Journal of the American Ceramic Society, 2015; COD 1529480). The relaxed volume is 0.1% smaller. In the measured cell, the relaxed fractional coordinates put every atom within 0.01 Å of its measured place.", "The measured refractive index is 1.814, for visible light, by grain immersion, on a powder (Swanson et al., NBS Circular 539, 1960).", "Measured: volume 11.51 Å³/atom (300 K, diffraction)."], "notes_on_the_results": {"notes": ["Through its 8 O, Ca shares edges with 4 Ca, 4 Ga and 2 Ge, and corners with 4 Ge. Through its 6 O, Ga shares edges with 6 Ca, and corners with 6 Ge. Through its 4 O, Ge shares edges with 2 Ca, and corners with 4 Ca and 4 Ga.", "The formation energy is relative to fcc Ca, α-Ga, diamond Ge and O₂ molecules.", "The relaxed crystal is itself among the listed phases, one from the Materials Project, and the Materials Project or the COD lists a sample in its space group.", "No moments survive from a start with parallel spins.", "The band gap is direct, at Γ."]}, "run_times": {"relaxation_and_ground_state": ["r²SCAN single point, 2 runs (80 atoms): 21 s (3×3×3 k-mesh, spin-polarised) and 24 s (4×4×4 k-mesh) on 16 vCPUs (AMD EPYC).", "r²SCAN relaxation (80 atoms, 3×3×3 k-mesh, 4 steps): 20 s on 16 vCPUs (AMD EPYC).", "r²SCAN single point with band energies, 2 runs (80 atoms, 3×3×3 k-mesh): 17 s (bands at 2 k-points) and 26 s (bands at 8 k-points) on 16 vCPUs (AMD EPYC).", "Together these used 29 vCPU-minutes."]}}